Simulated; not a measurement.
{"reaction": "GaCp → Ga + Cp", "what": "Loss of Cp from (cyclopentadienyl)gallium as a radical, in the gas", "ligands": {"Cp": "cyclopentadienyl"}, "about": "Each species is calculated as one uncharged molecule in vacuum, in its lowest form found, whatever its form in a real solid, liquid or vapour. Molecules are chosen to fill series, and some have never been made.", "series": ["Loss of Cp from MCp as a radical, in the gas", "Loss of X from GaX as a radical, in the gas"], "method": {"program": "The DFT code, in Gaussian basis sets, with all electrons and scalar relativity (X2C).", "structures": "Shapes, conformers and spins were searched with the learned potential OrbMol-v2. The lowest few of each spin were then relaxed in PBE0-D3(BJ), which also gave the harmonic vibrations. That used x2c-TZVPPall on C and H, and the energies' basis on other atoms.", "energies": "Single points on those structures, each with a search for lower electronic states, in x2c-TZVPPall (quadruple zeta from K on) with added diffuse functions, and with no counterpoise correction. Open shells are unrestricted, and so is a singlet where that lowers it. Each species has the spin that is lowest in ωB97M-V, which is the main method. ωB97M(2) is a double hybrid.", "CCSD(T)": "On restricted Hartree–Fock orbitals, in x2c-TZVPPall, plus MP2's change on going to x2c-QZVPPall with added diffuse functions. Hf to Hg instead have cc-pwCVTZ-PP and cc-pwCVQZ-PP, with core potentials. The valence is correlated, with any shells just under it, and the rest is frozen. It isn't extrapolated to a complete basis.", "thermal_terms": "An ideal gas at 1 bar, of rigid rotors with PBE0-D3(BJ)'s unscaled harmonic vibrations. The entropy of modes under about 100 cm⁻¹ is damped by Grimme's formula. Only one conformer counts, so entropies and free energies of floppy molecules are rough. All the methods share these terms, and the spin–orbit shift.", "charges_and_bond_orders": "Intrinsic charges and spin populations come from the DFT code's own form of intrinsic atomic orbitals, and bond orders are Wiberg–Mayer indices in similar orbitals.", "spin_orbit_coupling": "Only degenerate radicals' first-order lowering is counted, from their PBE0 orbitals, or for a free atom from the DFT code's built-in PBE atom."}, "check_against_measurements": "This reaction counts as unchecked, as the check had too few cases like it. On 36 measured main-group bond enthalpies (nearly all to H, halogens or alkyls, and none of them to Ga or In), ωB97M-V is off by a mean of 10 kJ/mol (3.1%), and passes the marks that were set beforehand.", "check_of_the_search": "Of 139 random reactions that were searched again, with 2.5 times the effort and other random starts, 0 of 263 species and 2 of 32 saddles came out over 4 kJ/mol lower. The largest fall in a barrier was 41 kJ/mol (13%). The reaction enthalpies moved by a mean of 0.1 kJ/mol (0.04%). That leaves out 1 whose repeat hadn't ended.", "products_less_reactants": {"enthalpy_at_298_K_kJ_per_mol": {"ωB97M-V": 350.2, "PBE0-D3(BJ)": 348.9, "r²SCAN-D4": 347.4, "ωB97M(2)": 364.5, "CCSD(T)": 355.7}, "its_parts_kJ_per_mol": {"ωB97M-V electronic energy": 365.6, "spin–orbit shift": -7.2, "PBE0-D3(BJ) zero-point energy": -13.4, "heating to 298 K": 5.2}, "ωB97M-V_Gibbs_energy_at_1_bar_kJ_per_mol": {"298 K": 305, "500 K": 275, "700 K": 244}, "D3(BJ)_dispersion's_part_of_PBE0's_value_kJ_per_mol": 5.2}, "the_broken_bond_in_PBE0-D3(BJ)": {"ligand": "Cp", "binds": "by 5 of its 5 possible donor atoms", "distances_Å": {"Ga–C": [2.418, 2.418, 2.419, 2.42, 2.42]}, "sum_of_those_bonds'_orders": 1.29, "ligand's_intrinsic_charge_e": -0.26, "ligand's_Bader_charge_e": -0.5, "electronic_energy_to_part_the_unrelaxed_fragments_kJ_per_mol": 381, "their_relaxation_afterwards_kJ_per_mol": {"the rest": 0, "the ligand": -18}}, "ceilings_on_the_rate": {"method": "A rough ceiling, as no path was searched: the equilibrium constant, times the rate at which the two products would rejoin if every collision of hard spheres 5 Å across did so, and at most kT/h. A barrier to rejoining, a change of spin or the need to line up makes the real rate lower, perhaps by powers of ten. It's the forward rate alone, in the high-pressure limit, so a small molecule at a reactor's pressure can be far slower, and a surface far faster. The rates aren't checked against measurements, and an error of 10 kJ/mol changes one 8-fold at 300 °C. The methods share their entropies, whose error can be tenfold too, and isn't in the spread.", "200 °C": {"log10_of_the_rate_per_s": {"PBE0-D3(BJ)": -20.8, "r²SCAN-D4": -20.7, "ωB97M(2)": -22.6, "CCSD(T)": -21.6}, "spread_across_methods_in_powers_of_ten": 1.9, "in_ωB97M-V": {"set_by": "the products' parting", "ΔH_kJ_per_mol": 352, "log10_of_the_prefactor_of_exp(−ΔH/RT)_per_s": 17.9}}, "300 °C": {"log10_of_the_rate_per_s": {"PBE0-D3(BJ)": -14.1, "r²SCAN-D4": -14.0, "ωB97M(2)": -15.6, "CCSD(T)": -14.8}, "spread_across_methods_in_powers_of_ten": 1.6, "in_ωB97M-V": {"set_by": "the products' parting", "ΔH_kJ_per_mol": 353, "log10_of_the_prefactor_of_exp(−ΔH/RT)_per_s": 17.9}}, "400 °C": {"log10_of_the_rate_per_s": {"PBE0-D3(BJ)": -9.4, "r²SCAN-D4": -9.3, "ωB97M(2)": -10.6, "CCSD(T)": -10.0}, "spread_across_methods_in_powers_of_ten": 1.3, "in_ωB97M-V": {"set_by": "the products' parting", "ΔH_kJ_per_mol": 354, "log10_of_the_prefactor_of_exp(−ΔH/RT)_per_s": 17.9}}}, "species": [{"species": "GaCp", "name": "(cyclopentadienyl)gallium", "formula": "C5H5Ga", "spin": "singlet", "spins_tried": ["singlet", "triplet"], "starts_relaxed": {"by the learned potential": 30, "by DFT, until clearly higher": 2}, "in_PBE0-D3(BJ)": {"bonds_to_the_centre": [{"ligand": "Cp", "count": 1, "binds": "by 5 of its 5 possible donor atoms", "distances_Å": {"Ga–C": [2.418, 2.418, 2.419, 2.42, 2.42]}, "sum_of_those_bonds'_orders": 1.29, "ligand's_intrinsic_charge_e": -0.26}], "centre's_charge_e": {"intrinsic": 0.26, "Bader": 0.5}, "dipole_moment_D": 0.2, "highest_filled_level_eV": -6.94, "orbital_gap_eV": 6.67, "zero_point_energy_kJ_per_mol": 218.8, "entropy_at_298_K_J_per_mol_K": 303, "strongest_harmonic_infrared_bands_[cm⁻¹,km/mol]": [[217, 9], [263, 40], [812, 211], [1038, 26], [1480, 11]], "atoms_Å": "Ga 0.000 0.000 0.000; C 0.211 2.018 1.320; C -0.035 0.959 2.221; C -1.332 0.461 1.965; C -1.886 1.212 0.906; C -0.932 2.174 0.507; H 1.115 2.604 1.263; H 0.647 0.593 2.973; H -1.814 -0.352 2.487; H -2.867 1.075 0.476; H -1.056 2.902 -0.281"}}, {"species": "Ga", "name": "gallium atom", "formula": "Ga", "spin": "doublet", "⟨S²⟩_in_ωB97M-V": 0.753, "spins_tried": ["doublet", "quartet"], "in_PBE0-D3(BJ)": {"centre's_intrinsic_spin_population": 1.0, "dipole_moment_D": 0.0, "highest_filled_level_eV": -3.76, "orbital_gap_eV": 1.87, "zero_point_energy_kJ_per_mol": 0.0, "entropy_at_298_K_J_per_mol_K": 169, "atoms_Å": "Ga 0.000 0.000 0.000"}}, {"species": "Cp", "name": "cyclopentadienyl radical", "formula": "C5H5", "smiles": "[CH]1C=CC=C1", "spin": "doublet", "⟨S²⟩_in_ωB97M-V": 0.767}], "run_times": ["search over shapes, conformers and spins, with the learned potential OrbMol-v2, 2 runs (10 to 11 atoms): 20 to 39 s each on 4 vCPUs (AMD EPYC).", "PBE0-D3(BJ) relaxations and vibrations, in the DFT code, 3 runs (1 to 11 atoms): 8 to 250 s each on 4 vCPUs (AMD EPYC).", "single points in four functionals, with PBE0's charges and bond orders, in the DFT code, 3 runs (1 to 11 atoms): 12 to 130 s each on 4 vCPUs (AMD EPYC).", "CCSD(T) in a triple-zeta basis, and MP2 in a quadruple-zeta one, in the DFT code (11 atoms): 49 s on 16 vCPUs (AMD EPYC).", "CCSD(T) in a triple-zeta basis, and MP2 in a quadruple-zeta one, in the DFT code (1 atoms): 7 s on 4 vCPUs (AMD EPYC).", "CCSD(T) in a triple-zeta basis, and MP2 in a quadruple-zeta one, in the DFT code (10 atoms): 66 s on 8 vCPUs (AMD EPYC).", "PBE0-D3(BJ) single points of the two unrelaxed fragments, in the DFT code (10 atoms): 16 s on 4 vCPUs (AMD EPYC)."]}